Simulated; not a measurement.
{"formula": "Sm3BiO7", "space_group": "Cmcm", "property": "relaxed structure and formation energy", "method": {"name": "r²SCAN", "program": "our DFT code", "known_error": "On compounds of trivalent lanthanides with 4f in the core in our tests, it missed measured volumes by 1.5% and five formation enthalpies by 0.1 eV per atom on average. Its competing phases and elements may have used any of our builds. Put on one zero, their energies agreed within 0.13 meV per atom in nine of ten, but about one magnetic run in fifty ended in another state."}, "notes": ["A learned potential took the relaxation's first steps, and DFT finished it. No distortion of lower symmetry was looked for, except any that an order of spins or orbitals brings, so the crystal may be unstable against one.", "The values with spin–orbit coupling rest on a further run, with no atom moved. All the others leave it out. In our tests on four compounds of Pb, formation energies lay 0.12 eV per atom below measured enthalpies on average without the coupling, and 0.03 below with it.", "The hull is built from a list of measured and predicted phases of these elements, in the same method. Most of those were relaxed by a learned potential and then loosely by DFT, which in a few left the potential's cell as it was.", "A label such as Sm1 counts that element's sites, in the structure's order.", "The formation energy is relative to rhombohedral Sm, rhombohedral Bi and O₂ molecules.", "Our list of phases has no other structure of this formula, so none was compared.", "Sm is calculated as trivalent, with its 4f electrons held in the core, so their moment and levels are left out. Its PAW file is pslibrary's, regenerated with an added f projector that was set by agreement with VASP.", "Holding 4f in the core leaves false steps in formation energy from one lanthanide to the next. In our tests against measurement, and relative to La₂O₃, the sesquioxides in plain r²SCAN are bound too weakly by 0.4 eV for each Pr, 0.25 for Nd and 0.1 for Sm, and too strongly by up to 0.1 for Tb to Er and 0.2 for Tm. Gd's and Lu's, with 4f in the valence, are 0.15 and 0.2 too weak on that scale. The steps are smaller in alloys. The energy above the hull mostly cancels these steps. A frozen 4f shell overstates the lanthanides' contraction. In our r²SCAN tests against measured cells, insulators' volumes were typically 2% too large with Pr or Nd and 1 to 2% too small with Dy to Tm, against 0.5% too large with Y, La or Lu. Sm's empty 4f level may really lie below the conduction band, and narrow the gap.", "The gap in r²SCAN is typically 20 to 30% too narrow, by our tests.", "Its values with spin–orbit coupling are our DFT code's without it, plus the changes that VASP finds in r²SCAN, since our DFT code can't add it with our PAW files that hold 4f electrons in the core."], "values": {"formation_energy_eV_per_atom": -2.931, "energy_above_hull_meV_per_atom": 0, "band_gap_eV": 1.74, "gap_is_direct": false, "least_direct_gap_eV": 2.01, "density_g_per_cm3": 7.94, "volume_Å3_per_atom": 14.67, "magnetic_order_without_4f_moments": "none", "formation_energy_with_spin_orbit_eV_per_atom": -2.888, "band_gap_with_spin_orbit_eV": 1.76, "least_direct_gap_with_spin_orbit_eV": 2.01, "dimensions_of_bonding": 3, "is_polar": false, "nearest_neighbours_Å": {"Bi–O": 2.08, "Sm–O": 2.28}, "neighbours": {"Sm1": "8 O (2 at 2.40, 2 at 2.44 and 4 at 2.65 Å) [SmO₈ cube]", "Sm2": "7 O at 2.28 to 2.48 Å", "Bi": "6 O (4 at 2.08 and 2 at 2.12 Å) [BiO₆ octahedron, angles 81 to 99°]", "O1 and O3": "4 Sm at 2.28 to 2.44 Å", "O2": "2 Bi at 2.12 Å (133° apart) and 2 Sm at 2.47 Å", "O4": "1 Bi at 2.08 Å and 3 Sm (1 at 2.34, 1 at 2.48 and 1 at 2.65 Å)"}, "shortest_distances_of_other_pairs_Å": {"Sm–Sm": 3.58, "Sm–Bi": 3.67, "Bi–Bi": 3.88}, "lowest_mixture_of_other_formulas": [{"formula": "Sm6BiO12", "space_group": "R-3", "share_of_atoms": 0.691, "formation_energy_eV_per_atom": -3.159, "structure_is_from": "Alexandria"}, {"formula": "SmBiO4", "space_group": "P2_1/c", "share_of_atoms": 0.218, "formation_energy_eV_per_atom": -2.179, "structure_is_by_analogy": true}, {"formula": "SmBiO3", "space_group": "C2/m", "share_of_atoms": 0.091, "formation_energy_eV_per_atom": -2.512, "structure_is_from": "Alexandria"}], "energy_above_that_mixture_meV_per_atom": -44}, "structure": {"cell": {"a": 7.66, "b": 10.856, "c": 7.763}, "sites": [["Sm", "4a", 0, 0, 0], ["Sm", "8g", 0.2338, 0.2656, 0.25], ["Bi", "4b", 0, 0.5, 0], ["O", "4c", 0, 0.1355, 0.25], ["O", "4c", 0, 0.4219, 0.25], ["O", "4c", 0, 0.8696, 0.25], ["O", "16h", 0.2037, 0.3749, 0.529]], "relaxed_in": "r²SCAN", "before_relaxation": {"source": "a calculated one from the Alexandria database", "space_group": "Cmcm", "cell": {"a": 7.732, "b": 10.962, "c": 7.842}, "sites": [["Sm", "4a", 0, 0, 0], ["Sm", "8g", 0.234, 0.2653, 0.25], ["Bi", "4b", 0, 0.5, 0], ["O", "4c", 0, 0.136, 0.25], ["O", "4c", 0, 0.4188, 0.25], ["O", "4c", 0, 0.8695, 0.25], ["O", "16h", 0.2064, 0.3742, 0.5289]]}}, "notes_on_the_results": {"notes": ["Through its 8 O, Sm1 shares edges with 10 Sm and 2 Bi. Through its 7 O, Sm2 shares edges with 7 Sm and 2 Bi, and corners with 1 Sm and 2 Bi. Through its 6 O, Bi shares edges with 6 Sm, and corners with 4 Sm and 2 Bi (Bi–O–Bi 133°).", "The relaxed crystal is itself among the listed phases, one built by analogy with a form of Sm₃SbO₇.", "No moments survive from a start with parallel spins.", "The band gap is indirect, from the zone-boundary point k = (0, 1, 0) to Γ. The least direct gap lies at Γ. Here k is in the reciprocal axes of the conventional cell.", "In VASP's r²SCAN, the gap with spin–orbit coupling is 1.76 eV, against 1.74 eV without it."]}, "run_times": {"relaxation_and_ground_state": ["The learned potential PET-OMat, first guess at the structure, which DFT may not use (22 atoms): 10 s on 4 vCPUs (AMD EPYC).", "Our DFT code, r²SCAN single point, 2 runs (22 atoms): 29 s (36 k-points, spin-polarised) and 40 s (128 k-points) on 4 vCPUs (Intel Xeon).", "Our DFT code, r²SCAN relaxation (22 atoms, 36 k-points, 5 steps): 15 s on 16 vCPUs (Intel Xeon).", "Our DFT code, r²SCAN single point with band energies (22 atoms, 36 k-points, bands at 57 k-points): 20 s on 16 vCPUs (Intel Xeon).", "Our DFT code, r²SCAN single point with band energies (22 atoms, 36 k-points, bands at 14 k-points): 24 s on 4 vCPUs (Intel Xeon)."]}}